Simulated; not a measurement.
{"formula": "VO2", "space_group": "C2/m", "property": "dielectric response", "method": {"name": "r²SCAN+U (U = 1 eV on V) finite displacements for the vibrations and the Born charges, by forces and Berry phases, and PBEsol+U (U = 2.4 eV on V) perturbation theory for the electronic permittivity, at 0 K, in its magnetic order", "program": "dft", "known_error": "In our tests on magnetic insulators, nearly all with a U, PBEsol's electronic permittivity on its own structures was typically 17% above the measured one (17 crystals, whose mean errors ran from 5 to 40%), and in CrN, where it stood in as it does here, both permittivities were about 35% above those of one measured film."}, "notes": ["The indices and the reflectance, at normal incidence, hold well below the gap and above the vibrations, and the polarisability is by Clausius and Mossotti's relation. A single permittivity is a mean over directions, and the single index and the reflectance follow from the mean electronic permittivity. The principal indices are listed lowest first, and the birefringence is their spread.", "Tensors have x along a and y in the plane of a and b, and a Born tensor is that of the atom at its site's listed position, with a row for each direction of the field. An element's sites are numbered in the structure's order.", "The listed frequencies are harmonic, at Γ and transverse, with each degenerate set given once, and a negative one is imaginary. Stability away from Γ wasn't calculated.", "The remaining notes are on the crystal's structure and ground state.", "A real form can lie above another if it is made at high pressure or temperature. DFT can also misrank two forms, as r²SCAN puts rutile above anatase, and hcp Co above bcc.", "r²SCAN+U can choose the wrong magnetic order, or give one to a crystal that really has none.", "A U can give moments to a compound with one d electron that really has none, as it does the metal SrVO₃, and VO₂, whose ions really pair."], "caution": "Some of these results are doubtful; see the notes after them.", "structure": {"cell": {"a": 8.878, "b": 5.993, "c": 4.458, "beta": 90.48}, "sites": [["V", "4g", 0, 0.2396, 0], ["V", "4i", 0.2582, 0, 0.4866], ["O", "4i", 0.0972, 0, 0.7979], ["O", "4i", 0.3956, 0, 0.1997], ["O", "8j", 0.149, 0.2561, 0.2984]], "relaxed_in": "r²SCAN+U (U = 1 eV on V)", "starting_structure": "a calculated one from the Materials Project"}, "values": {"static_permittivity": null, "electronic_permittivity": 10.6, "ionic_permittivity": null, "refractive_index": 3.25, "principal_refractive_indices": [3.126, 3.21, 3.407], "birefringence": 0.282, "reflectance_below_the_gap": 0.28, "electronic_polarisability_Å3_per_formula_unit": 5.39, "static_permittivity_tensor": null, "electronic_permittivity_tensor": [[10.7, 0, 0.6], [0, 9.77, 0], [0.6, 0, 11.3]], "born_charges_e": [{"site": "V1", "mean": 6.73, "tensor": [[6.96, 0, 1.72], [0, 5.99, 0], [1.74, 0, 7.24]]}, {"site": "V2", "mean": 6.63, "tensor": [[6.71, 0, -1.09], [0, 6.08, 0], [-1.15, 0, 7.11]]}, {"site": "O1", "mean": -3.26, "tensor": [[-3.32, 0, 1.79], [0, -3.25, 0], [1.58, 0, -3.21]]}, {"site": "O2", "mean": -3.32, "tensor": [[-3.34, 0, 1.95], [0, -2.84, 0], [2.32, 0, -3.77]]}, {"site": "O3", "mean": -3.39, "tensor": [[-3.51, 0.28, -2.18], [-0.42, -2.99, -0.51], [-2.25, 0.02, -3.69]]}], "infrared_active_frequencies_cm-1": [-88, 158, 195, 203, 306, 312, 355, 415, 457, 469, 475, 500, 531, 666, 685], "permittivity_that_each_adds": null, "other_optical_frequencies_cm-1": [-38, 161, 172, 201, 211, 239, 242, 372, 388, 422, 426, 442, 483, 492, 547, 562, 614, 821], "highest_polar_longitudinal_frequency_cm-1": 786}, "measured": ["Measured on VO2 (P21/c): electronic permittivity 9.7.", "Measured on VO2 (low-temperature phase, P21/c): highest zone-centre phonon 710 cm⁻¹ (infrared-active, E perpendicular to a_m, infrared spectroscopy).", "Measured on VO2 (P21/c): refractive index 2.76 (at 3400 nm)."], "ground_state": {"method": "r²SCAN+U", "program": "dft", "energy_above_hull_meV_per_atom": 9, "magnetic_order": "ferromagnetic", "kind_of_order_is_decided_in_this_method": false}, "notes_on_the_results": {"notes": ["Perturbation theory here doesn't take r²SCAN with spin, so the electronic permittivity is PBEsol+U's, on the same structure. HSE06 gave no electronic permittivity. The response to a field didn't converge with the k-points of our usual mesh, and no finer one was run. So PBEsol stood in for HSE06, with a U of 2.4 eV on V. In our tests PBEsol+U's value was 8 to 34% above HSE06's in seven magnets, and 81% in one with a narrow gap, so it doesn't compare well with another crystal's in HSE06.", "The static permittivity is too unsure to count as a result. A vibration at Γ is imaginary, at 88i cm⁻¹, so in r²SCAN+U the crystal would distort, unless zero-point motion or heat holds it. The ions' response holds only at a minimum. Moving the atoms along the vibration at 88i cm⁻¹ would lower the space group to Cm. From the electrons and the real vibrations alone, the static permittivity would be 86.7 along b, and from 18.5 to 84.8 in the plane of a and c, with a mean of 63.3.", "The lowest optical vibration's kinetic energy is 62% O and 38% V, and the highest one's 98% O.", "By site, the lowest vibration's kinetic energy is 25% V1, 24% O3, 21% O2, 17% O1 and 13% V2.", "With so narrow a gap the electronic permittivity can be far off.", "The structure's symmetry forbids piezoelectricity.", "For comparison, the crystal was relaxed again and calculated wholly in PBEsol, with a U of 2.4 eV on V. Its volume there is 0.8% smaller. That gives a mean electronic permittivity of 11.07 and no firm static one, with the lowest vibration at 121i cm⁻¹. That relaxation, and any run in PBEsol with phonons or Berry phases, count in this record's times, but not in its values.", "A separate calculation in HSE06, on the structure that is given, and free to go on to a finer k-mesh, gave a mean electronic permittivity of 7.36. HSE06 was usually the nearer to measurement in our tests on magnets, so this record's electronic permittivity and indices may be too high by more than its known error says. But with so narrow a gap HSE06's can be far off too.", "The remaining notes are on the crystal's structure and ground state.", "The crystal lies 9 meV per atom above another structure of this formula, one from our own calculations in space group P2_1/c.", "The magnetic order is undecided, since the lowest states are too close to rank with confidence.", "The gap depends on the order: in r²SCAN+U and on the same k-points, another state, with opposed spins and no net moment, has a gap that is 0.49 eV wider."]}, "run_times": {"this_property": ["r²SCAN+U finite-difference Γ-point phonons with their ground state (12 atoms, 324 k-points, spin-polarised): 12 min on 16 vCPUs (AMD EPYC).", "r²SCAN+U single point with Berry-phase polarisation, 22 runs (12 atoms, 441 k-points, spin-polarised): 33 s to 2.4 min each on 16 vCPUs (AMD EPYC), summing to 23 min.", "HSE06 single point (12 atoms, 64 k-points, spin-polarised): 3.4 min on 16 vCPUs (AMD EPYC).", "HSE06 DFPT permittivity and Born charges with their ground state (12 atoms, 64 k-points, spin-polarised): 37 min on 16 vCPUs (AMD EPYC).", "PBEsol+U single point, 7 runs (12 atoms, spin-polarised): from 3 s (50 k-points, light settings) to 18 s (324 k-points) on 4 vCPUs (AMD EPYC), summing to 56 s.", "PBEsol+U single point (12 atoms, 400 k-points, spin-polarised): 27 s on 16 vCPUs (AMD EPYC).", "PBEsol+U search for the lowest filling of the orbitals, 3 runs (12 atoms, 36 k-points, spin-polarised, light settings): 2 to 22 s each on 4 vCPUs (AMD EPYC), summing to 29 s.", "PBEsol+U single point with band energies, 6 runs (12 atoms, spin-polarised): from 7 s (324 k-points, bands at 50 k-points) to 33 s (360 k-points, bands at 304 k-points) on 16 vCPUs (AMD EPYC), summing to 88 s.", "PBEsol+U DFPT permittivity and Born charges with their ground state (12 atoms, 324 k-points, 800-point k-mesh for the field's response in a reduced basis, spin-polarised): 7.7 min on 16 vCPUs (AMD EPYC).", "PBEsol+U relaxation, 2 runs (12 atoms, spin-polarised): 31 s (360 k-points, 2 steps) and 94 s (160 k-points, 12 steps) on 16 vCPUs (AMD EPYC).", "PBEsol+U DFPT Γ-point phonons, permittivity and Born charges with their ground state (12 atoms, 360 k-points, 720-point k-mesh for the field's response in a reduced basis, spin-polarised): 15 min on 16 vCPUs (AMD EPYC).", "Together these used 27 vCPU-hours."]}}